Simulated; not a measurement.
{"formula": "Na3SbO3", "space_group": "I-43m", "property": "point defect", "of": {"defect": "F on O's site"}, "method": {"name": "HSE06 supercell at one k-point, with the atoms held where r²SCAN left them after a search in PBEsol, and corrected for its size", "program": "VASP 6.6.1, with our DFT code for the band gap and the permittivities, and pydefect 0.10.1 for the correction"}, "notes": ["Charges from +1 to −1 were calculated, in a supercell of 56 atoms whose images lie 9.5 Å apart. There, at one mean-value k-point, away from Γ, VASP relaxed eleven defect structures with PBEsol, and then, with r²SCAN, the best at each charge that the defect held. A relaxation stops, often at its first step in the second functional, once it is predicted to gain under 4 meV more in the first or 8 meV in the second, and that gain is counted. One that runs out of steps may have up to 50 meV left. The size correction (after Kumagai and Oba) uses a static permittivity of 6.5.", "Only the nearest neighbours are listed, so longer bonds may be left out.", "The remaining notes are on the crystal's structure and ground state.", "The gap in r²SCAN is typically 20 to 30% too narrow, by our tests."], "caution": "Some of these results are doubtful; see the notes after them.", "values": {"host_band_gap_eV": 4.08, "stable_charges": [1, 0, -1], "transition_levels": [{"charges": "+1/0", "above_valence_band_eV": 2.0, "below_conduction_band_eV": 2.08}, {"charges": "0/-1", "above_valence_band_eV": 2.89, "below_conduction_band_eV": 1.2}]}, "structure": {"cell": {"a": 9.465}, "sites": [["Na", "24g", 0.1216, 0.1216, 0.3972], ["Sb", "8c", 0.3547, 0.3547, 0.3547], ["O", "24g", 0.1304, 0.1304, 0.6486]], "relaxed_in": "r²SCAN", "starting_structure": "a calculated one from the Materials Project"}, "ground_state": {"method": "r²SCAN", "program": "our DFT code", "energy_above_hull_meV_per_atom": 0, "magnetic_order": "none"}, "notes_on_the_results": {"notes": ["VASP then ran HSE06 on three of the defect's structures and on the perfect cell, with the atoms held. Those are the states that were stable in r²SCAN or might become so, and the hybrid hasn't tested any other charge. The valence-band top is the perfect cell's highest level, moved by r²SCAN's step from its k-point to the true top, and the gap of 4.1 eV is HSE06's by our DFT code. These values leave out spin–orbit coupling, which narrows the ground state's gap by 0.05 eV.", "As the Fermi level rises through the gap, the defect's charge goes from +1 to 0, then −1. (+1/0) lies 2.00 eV above the valence-band top and 2.08 eV below the conduction-band bottom. (0/−1) lies 2.89 eV above the valence-band top and 1.20 eV below the conduction-band bottom.", "Counting from the valence-band top, the study from r²SCAN's energies, in the same gap, has (+1/0) at 1.90 eV; (0/−1) at 2.82 eV.", "At a charge of +1, it has 1 Sb at 2.20 Å and 5 Na at 2.42 to 2.50 Å, where O had 1 Sb at 1.96 Å and 5 Na at 2.38 to 2.43 Å. At a charge of 0, with one unpaired electron and 53% of the atoms' spin on one Sb, it has 5 Na at 2.19 to 2.31 Å, where O had 1 Sb at 1.96 Å and 5 Na at 2.38 to 2.43 Å (of which 1 Sb is now 2.90 Å away), and lies 0.4 Å off the site. At a charge of −1, it has 5 Na at 2.16 to 2.27 Å, where O had 1 Sb at 1.96 Å and 5 Na at 2.38 to 2.43 Å (of which 1 Sb is now 3.26 Å away), and lies 0.6 Å off the site, and one Sb atom has moved 0.7 Å away from the defect's site.", "HSE06 often makes so wide a gap too narrow, by a few tenths of an eV or, in the widest, by over 2 eV, so levels may lie further from one edge or both than is given, and one just inside the true gap may be missed."], "on_the_method": {"known_error": "Twenty donors' levels were 0.13 eV from measured ones on average, but the eight deeper than 0.1 eV were 0.3 off and the worst 1.2."}}, "run_times": {"this_property": ["Our DFT code, HSE06 single point with band energies (28 atoms, 3×3×3 k-mesh, bands at 2 k-points): 69 s on 16 vCPUs (AMD EPYC).", "Our DFT code, r²SCAN single point with band energies (28 atoms, 4×4×4 k-mesh, bands at 4 k-points): 17 s on 4 vCPUs (AMD EPYC).", "Our DFT code, r²SCAN DFPT Γ-point phonons, permittivity and Born charges with their ground state (28 atoms, 3×3×3 k-mesh, further k-points of its own for the field's response): 50 s on 16 vCPUs (AMD EPYC).", "pydefect, finite-size charge corrections, 12 runs: 2 to 3 s each on 4 vCPUs (AMD EPYC), summing to 30 s.", "Its runs, timed or not, include those on the perfect crystal, and the semilocal search for the defect's structures."]}}